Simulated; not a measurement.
{"formula": "Sr2Cu2SeSF2", "space_group": "P4mm", "property": "infrared spectrum", "method": {"name": "r²SCAN, from the harmonic vibrations at Γ and the Born charges", "program": "dft", "known_error": "In our tests of r²SCAN on 200 measured infrared and Raman lines of 41 crystals, half of the frequencies were within 1.6% and nine in ten within 7%, soft ones worst, but no intensity was compared with a measurement."}, "notes": ["By symmetry, the optical modes are 2B1, seen in Raman spectra alone; and 5A1 + 7E, seen in both Raman and infrared spectra.", "Only a few kinds of bond are examined in naming a mode's motion, so it may also stretch others.", "The lines are at their harmonic, transverse frequencies. Stability away from Γ wasn't calculated. Intensities are areas, averaged over directions and for a mole of the formula as it's written. A relative one has the largest as 100, and is null where symmetry forbids the line. Brackets give the direction of the field that is absorbed. Only the main shares of the kinetic energy are given.", "The remaining notes are on the crystal's structure and ground state.", "r²SCAN puts Cu's and Ag's filled d levels too high, so such a compound's gap is typically 0.6 to 1.1 eV too narrow, and can close."], "caution": "Some of these results are doubtful; see the notes after them.", "structure": {"cell": {"a": 3.991, "c": 8.773}, "sites": [["Sr", "1a", 0, 0, 0], ["Sr", "1b", 0.5, 0.5, 0.3293], ["Cu", "2c", 0.5, 0, 0.6815], ["Se", "1a", 0, 0, 0.5036], ["S", "1b", 0.5, 0.5, 0.8316], ["F", "2c", 0.5, 0, 0.164]], "relaxed_in": "r²SCAN", "starting_structure": "a calculated one from the Open Quantum Materials Database"}, "values": {"infrared_active_lines": 12, "strongest_line_cm-1": 238, "its_intensity_km_per_mol": 535, "total_intensity_km_per_mol": 1981, "highest_polar_longitudinal_frequency_cm-1": 391, "lines": [{"frequency_cm-1": 56, "symmetry": "E (⊥ c)", "relative_intensity": 0, "raman_active": true, "kinetic_energy": "Cu 78%"}, {"frequency_cm-1": 71, "symmetry": "E (⊥ c)", "relative_intensity": 0, "raman_active": true, "kinetic_energy": "Cu 61%, Sr 31%"}, {"frequency_cm-1": 96, "symmetry": "B1", "relative_intensity": null, "raman_active": true, "kinetic_energy": "Cu 100%"}, {"frequency_cm-1": 107, "symmetry": "A1 (∥ c)", "relative_intensity": 9, "raman_active": true, "kinetic_energy": "Sr 48%, Cu 36%"}, {"frequency_cm-1": 108, "symmetry": "E (⊥ c)", "relative_intensity": 15, "raman_active": true, "kinetic_energy": "Sr 70%, Se 16%"}, {"frequency_cm-1": 131, "symmetry": "E (⊥ c)", "relative_intensity": 61, "raman_active": true, "kinetic_energy": "Se 46%, Sr 35%"}, {"frequency_cm-1": 143, "symmetry": "A1 (∥ c)", "relative_intensity": 28, "raman_active": true, "kinetic_energy": "Se 54%, Cu 32%"}, {"frequency_cm-1": 179, "symmetry": "A1 (∥ c)", "relative_intensity": 6, "raman_active": true, "kinetic_energy": "Sr 84%"}, {"frequency_cm-1": 206, "symmetry": "E (⊥ c)", "relative_intensity": 42, "raman_active": true, "kinetic_energy": "S 73%", "motion": "stretches Cu–S"}, {"frequency_cm-1": 237, "symmetry": "B1", "relative_intensity": null, "raman_active": true, "kinetic_energy": "F 100%", "motion": "stretches Sr–F"}, {"frequency_cm-1": 238, "symmetry": "A1 (∥ c)", "relative_intensity": 25, "raman_active": true, "kinetic_energy": "S 62%, Se 18%", "motion": "stretches Cu–S"}, {"frequency_cm-1": 238, "symmetry": "E (⊥ c)", "relative_intensity": 100, "raman_active": true, "kinetic_energy": "F 82%, Sr 17%", "motion": "stretches Sr–F"}, {"frequency_cm-1": 312, "symmetry": "A1 (∥ c)", "relative_intensity": 84, "raman_active": true, "kinetic_energy": "F 78%", "motion": "stretches Sr–F"}, {"frequency_cm-1": 317, "symmetry": "E (⊥ c)", "relative_intensity": 0, "raman_active": true, "kinetic_energy": "F 97%", "motion": "stretches Sr–F"}]}, "ground_state": {"method": "r²SCAN", "program": "dft", "energy_above_hull_meV_per_atom": 2, "magnetic_order": "none"}, "notes_on_the_results": {"notes": ["The second strongest line, at 312 cm⁻¹, is 84% as strong as the strongest, so a small error could make them change places.", "The Born charges, as means over directions and each element's atoms, are 2.79 for Sr, 0.79 for Cu, −1.95 for Se, −1.97 for S and −1.62 for F. A line's dipole needn't follow from the mean Born charges, since their principal values run from 0.34 to 1.04 for Cu, from −2.28 to −1.29 for Se, from −2.29 to −1.33 for S and from −2.22 to −1.32 for F."]}, "run_times": {"this_property": ["r²SCAN DFPT Γ-point phonons, permittivity and Born charges with their ground state (8 atoms, 100 k-points, further k-points of its own for the field's response): 32 s on 16 vCPUs (AMD EPYC)."]}}